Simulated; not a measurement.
{"formula": "PdRhSe4", "space_group": "P2/m", "property": "plasma frequency and Fermi velocity", "method": {"name": "r²SCAN+rVV10", "program": "The DFT code and BoltzTraP2 26.3.1", "known_error": "In our tests on 28 metals, its plasma frequencies missed the measured ones by 13% in the median and were mostly too high, most of all in the magnets Fe and FeSn, at 1.7 and 2.6 times the measured."}, "notes": ["BoltzTraP2 interpolated the bands from 1267 irreducible k-points. The sums over the Fermi surface are at 300 K, without spin–orbit coupling. The plasma frequency is Drude's, unscreened. All electrons are taken to have one mean free path λ, which isn't calculated. Correlations that make electrons heavier are left out."], "structure": {"cell": {"a": 4.957, "b": 3.708, "c": 6.421, "beta": 91.68}, "sites": [["Pd", "1a", 0, 0, 0], ["Rh", "1f", 0, 0.5, 0.5], ["Se", "2m", 0.2636, 0, 0.3497], ["Se", "2n", 0.2555, 0.5, 0.835]], "relaxed_in": "r²SCAN+rVV10", "starting_structure": "a calculated one from the Alexandria database"}, "values": {"plasma_frequency_eV": 3.93, "rms_fermi_velocity_1e5_m_per_s": 6.75, "resistivity_times_mean_free_path_1e-16_ohm_m2": 22.6, "lowest_plasma_frequency_eV": 3.13, "highest_plasma_frequency_eV": 4.55, "resistivity_times_mean_free_path_along_best_axis_1e-16_ohm_m2": 18.3, "resistivity_times_mean_free_path_along_worst_axis_1e-16_ohm_m2": 32.2}, "ground_state": {"method": "r²SCAN+rVV10", "program": "dft", "energy_above_hull_meV_per_atom": 18, "magnetic_order": "none"}, "notes_on_the_results": {"notes": ["The plasma frequency is 4.55 eV at 16° from [101], 3.99 along b and 3.13 at 21° from a, with a root mean square of 3.93. On their own k-mesh, these sums have 0.25 states per eV and atom at the Fermi level.", "The resistivity times λ is 18.3 × 10⁻¹⁶ Ω m² at 17° from the normal to the ab plane, 21.2 along b and 32.2 at 17° from a, with a harmonic mean of 22.6."]}, "run_times": {"this_property": ["r²SCAN+rVV10 single point with band energies, 5 runs (6 atoms, 378 k-points): from 9 s (bands at 180 k-points) to 14 s (bands at 1,267 k-points) on 16 vCPUs (AMD EPYC), summing to 56 s.", "BoltzTraP2, band interpolation and Boltzmann transport, 3 runs (6 atoms, 4 bands): from 4 s (180 irreducible k-points) to 7 s (1,267 irreducible k-points) on 4 vCPUs (AMD EPYC), summing to 16 s.", "Together these used 16 vCPU-minutes."]}}